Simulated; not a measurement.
{"formula": "La3Y4S8", "space_group": "C2/m", "property": "optical response and colour of a metal", "method": {"name": "r²SCAN", "program": "dft", "known_error": "In our tests on 21 metals, its reflectance near 633 nm missed the measured one by 4 percentage points in the median, but by 19 to 28 in copper, TiN and AuAl₂, and in an earlier test by 38 in VN."}, "notes": ["The spectrum is that of independent particles, without local fields or spin–orbit coupling. The free electrons' damping isn't calculated, but taken as 0.1 eV. The transitions between bands are smeared by 0.1 eV, and their lifetimes, which would smooth peaks and dips, are left out.", "A reflectance is a flat surface's at normal incidence, and the colour is that of its mirror reflection in daylight. They and ε are means over polarisations. The film is free-standing and has that mean ε, and the sunlight is AM1.5G. The sphere is far smaller than the wavelength, and a value for a range is a mean over photon energy. The dip is the lowest clear local minimum from 390 to 750 nm, and its place is only rough.", "r²SCAN misplaces the f levels of La, so the transitions from or to them are unreliable.", "The lowest plasmon is taken as the first energy at which ε₁ rises through zero with an ε₂ under 2, or under 5 if that zero is sharp. The strongest peak of energy loss can lie far higher."], "structure": {"cell": {"a": 11.382, "b": 11.391, "c": 7.998, "beta": 134.56}, "sites": [["La", "2a", 0, 0, 0], ["La", "4e", 0.25, 0.25, 0], ["Y", "2b", 0, 0.5, 0], ["Y", "2d", 0, 0.5, 0.5], ["Y", "4f", 0.25, 0.25, 0.5], ["S", "4g", 0, 0.2568, 0], ["S", "4h", 0, 0.2569, 0.5], ["S", "4i", 0.2618, 0, 0.5125], ["S", "4i", 0.2652, 0, 0.0164]], "relaxed_in": "r²SCAN", "starting_structure": "a calculated one from the Alexandria database"}, "values": {"unscreened_plasma_energy_of_free_electrons_eV": 3.89, "polarisation_of_plasmon_and_onset": "none, as they are those of the mean ε", "lowest_plasmon_eV": 2.1, "interband_onset_eV": null, "width_of_clear_window_above_plasmon_eV": 0.0, "reflectance_percent": {"450 nm": 8, "550 nm": 12, "633 nm": 31, "650 nm": 37}, "permittivity_at_633_nm": {"ε1": -0.77, "ε2": 1.8}, "dip_in_reflectance": {"wavelength_nm": 430, "reflectance_percent": 7}, "interband_ε2": {"0.5 eV": 11, "0.75 eV": 7.1, "1 eV": 6.0, "1.25 eV": 2.7, "1.5 eV": 1.5, "2 eV": 1.6, "3 eV": 0.99, "5 eV": 4.1}, "plasmonic_quality_−ε1/ε2_at_633_nm": 0.42, "colour_CIELAB": {"L*": 46, "a*": 19, "b*": 20, "C*": 28}, "sunlight_absorbed_by_an_opaque_piece_percent": 48, "daylight_through_a_10_nm_film_percent": 82, "width_of_hyperbolic_range_eV": 0.0, "absorption_of_a_small_sphere_in_water_um2_per_um3": {"400 to 700 nm": 22, "700 to 1350 nm": 30}, "mean_interband_ε2_from_800_to_2500_nm": 5.2}, "ground_state": {"method": "r²SCAN", "program": "dft", "energy_above_hull_meV_per_atom": 41, "magnetic_order": "none"}, "notes_on_the_results": {"notes": ["With the transitions between bands, the lowest plasmon lies at 2.10 eV, where the mean ε₁ rises through zero and ε₂, with the free electrons' part, is 1.8.", "Up to 8 eV, the mean ε₂ of the transitions between bands has local peaks of 1.8 at 2.4 eV and 8.1 at 6.5 eV. It is already over 1 at 0.3 eV, the lowest energy that is looked at, so no onset is given. But it falls under 1 higher up. Counting only energies below 5 eV, it stays there longest from 3.00 eV, and that stretch ends at 3.58 eV. It is over 1 at the plasmon, so no clear window, in which it would stay under 1, opens there.", "At 633 nm, depending on the polarisation, the reflectance runs from 29 to 35%, a contrast of 6 points.", "Between 0.5 and 5 eV, a small sphere of it in water absorbs with its most prominent peak at 1.67 eV, where its cross-section for each volume is 103 μm² per μm³ and ε is −3.4 + 1.5i. The sphere's plasmon needs ε₁ near −3.5 and a small ε₂.", "From 7.80 eV to 8 eV, the highest that is looked at, ε₁ is negative for one polarisation and positive for another, and that is the widest of several such stretches. But to count as hyperbolic it has to be larger in size than ε₂ in both, and no such range is 0.05 eV wide. Within that stretch it comes nearest at 7.91 eV, where ε is −0.41 + 6.7i nearly perpendicular to the ab plane and 0.47 + 7.0i at 4° from a."]}, "run_times": {"this_property": ["r²SCAN single point with independent-particle optics (15 atoms, 192 k-points, 96-point k-mesh for the optics, 223 bands, k·p interpolation between the k-points): 68 s on 16 vCPUs (AMD EPYC)."]}}